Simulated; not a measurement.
{"material": "Al0.67Sc0.33N with Zn on 4.17% of the cation sites and Si on 4.17% of the cation sites, stress-free", "series": ["Wurtzites with 2 Zn on cation sites and 2 Si on cation sites, in a cell of 48 formula units, stress-free: the host changes", "Al0.67Sc0.33N with 2 X on cation sites and 2 Si on cation sites, in a cell of 48 formula units, stress-free: the element X changes", "Al0.67Sc0.33N with 2 Zn on cation sites and 2 X on cation sites, in a cell of 48 formula units, stress-free: the element X changes", "Al0.67Sc0.33N with n Zn on cation sites and n Si on cation sites, in a cell of 48 formula units, stress-free: the number n changes"], "method": "Plane-wave PAW DFT in our DFT code, with static nuclei, in a neutral periodic cell of 48 formula units, Al28Sc16Si2Zn2N48. Structures were searched with the learned potential PET-MAD, which also proposed the steps, and relaxed on r²SCAN+rVV10's forces at the k-point (¼, ¼, ¼). Values in r²SCAN, PBEsol and LDA are each relaxed again in that functional, on its own lattice, and HSE06's are single points on the r²SCAN+rVV10 structures. Energies, gaps and charges are taken on four k-points that include Γ, after a search for lower electronic states, which also tries spin in the main method, and in the others if the gap is narrow. A gap is between the last filled and the first empty level there, a defect's included. The smooth cutoff is centred at 570 eV, or 510 eV in HSE06. The cell's size and c/a are free, and it keeps its hexagonal or cubic shape. The cations are in one fixed quasi-random arrangement. Coordinations are Hoppe's effective ones, with their weighted bond lengths. The layered structure is the wurtzite's own cell, relaxed with each column's mean buckling held at zero, so it needn't be a minimum. Rock salt and zinc blende have a quasi-random arrangement of their own. Two cells' levels are lined up by the mean electrostatic potential at their N atoms. There is no vibrational, surface or interface energy.", "known_errors": ["The checks against measurements give mean differences, for r²SCAN+rVV10 unless another method is named. Our marks were set beforehand. A value's is in brackets, and changes between compositions or stresses have to be within 50% of their size, with 80% going the right way.", "The lattice constant a, against AlScN and GaScN films: 0.8% off on 13 values (mark 1%); the changes are 31% off; 9 of 9 go the right way. This met our marks.", "The ratio c/a, against AlScN, AlBN, GaScN and ZnMgO films: 0.9% off on 20 values (mark 1.5%); the changes are 33% off; 12 of 12 go the right way. This met our marks.", "The HSE06 gap, against AlScN, AlBN, AlYN and ZnMgO films: 12% off on 13 values (mark 10%); the changes are 39% off; 7 of 8 go the right way. This missed our marks.", "The dopant's share past which rock salt is lower than wurtzite, against where it first appears in films: 33% off on 4 values (mark 25%). This missed our marks. It's 49% against 35 to 40% in AlScN, 37% against 58% in ZnMgO, and 19% against 30% in AlCrN.", "Other dopants weren't checked, nor the effects of vacancies or strain.", "VASP's r²SCAN+rVV10 differs by 1% on 7 energies (of 339 meV per formula unit on average).", "In undoped crystals, on 33 energies (of 350 meV per formula unit on average), the differences from the RPA are 3% for r²SCAN+rVV10, 5% for r²SCAN, 9% for PBEsol, 6% for LDA and 4% for HSE06.", "A doped cell's stress-free phases are searched twice, the second time harder. So a lower form may remain.", "Another quasi-random arrangement of the dopants changed 36 energies between phases by 5% on average, and 27 meV per formula unit at most."], "energy_over_the_wurtzite_phase_meV_per_formula_unit": {"layered hexagonal (held flat)": {"r²SCAN+rVV10": 84.4, "r²SCAN": 95.2, "PBEsol": 50.3, "LDA": 40.7, "HSE06": 83.4, "methods_agree_on_the_sign": "yes"}, "rock salt": {"r²SCAN+rVV10": 141.6, "r²SCAN": 187.4, "PBEsol": 67.2, "LDA": 44.9, "HSE06": 150.9, "methods_agree_on_the_sign": "yes"}, "zinc blende": {"r²SCAN+rVV10": 91.1, "r²SCAN": 89.9, "PBEsol": 86.6, "LDA": 90.0, "HSE06": 94.8, "methods_agree_on_the_sign": "yes"}}, "lowest_of_these": {"r²SCAN+rVV10": "wurtzite", "r²SCAN": "wurtzite", "PBEsol": "wurtzite", "LDA": "wurtzite", "HSE06": "wurtzite"}, "changes": {"from": "AlN with Sc on 33.3% of the cation sites, stress-free", "the layered hexagonal (held flat) phase's energy over the wurtzite phase's, in meV per formula unit": {"r²SCAN+rVV10": 8.8, "r²SCAN": 8.9, "PBEsol": 9.6, "LDA": 9.7, "HSE06": 9.3, "methods_agree_on_the_sign": "yes"}, "the rock salt phase's energy over the wurtzite phase's, in meV per formula unit": {"r²SCAN+rVV10": 39.7, "r²SCAN": 40.0, "PBEsol": 40.8, "LDA": 41.6, "HSE06": 41.9, "methods_agree_on_the_sign": "yes"}, "the zinc blende phase's energy over the wurtzite phase's, in meV per formula unit": {"r²SCAN+rVV10": -12.5, "r²SCAN": -12.2, "PBEsol": -12.3, "LDA": -13.2, "HSE06": -12.1, "methods_agree_on_the_sign": "yes"}, "the wurtzite phase's gap, in eV": {"r²SCAN+rVV10": -0.39, "r²SCAN": -0.41, "PBEsol": -0.3, "LDA": -0.29, "HSE06": -0.38, "methods_agree_on_the_sign": "yes"}, "the wurtzite phase's last filled and first empty levels, in eV": {"HSE06": [0.36, -0.02]}}, "phases": {"wurtzite": {"search": "PET-MAD relaxed 51 starts, of which 51 kept this phase, and r²SCAN+rVV10 refined 2.", "r²SCAN+rVV10": {"a_A": 3.257, "c_A": 5.013, "c_over_a": 1.539, "mean_u": 0.3933, "least_and_most_buckling_of_a_column_A": [0.35, 0.63], "volume_per_cation_site_A3": 23.03, "by_element": {"Al": {"coordination": 3.9, "bond_A": 1.905, "bader_charge_e": 2.49}, "Sc": {"coordination": 4.0, "bond_A": 2.071, "bader_charge_e": 1.88}, "Si": {"coordination": 3.9, "bond_A": 1.785, "bader_charge_e": 3.12}, "Zn": {"coordination": 3.9, "bond_A": 2.03, "bader_charge_e": 1.08}, "N": {"coordination": 3.7, "bond_A": 1.939, "bader_charge_e": -2.26}}}, "r²SCAN": {"a_A": 3.259, "c_A": 5.031}, "PBEsol": {"a_A": 3.262, "c_A": 4.995}, "LDA": {"a_A": 3.239, "c_A": 4.94}, "gap_eV": {"r²SCAN+rVV10": 3.31, "r²SCAN": 3.34, "PBEsol": 2.89, "LDA": 2.85, "HSE06": 4.2}}, "layered hexagonal (held flat)": {"r²SCAN+rVV10": {"a_A": 3.43, "c_A": 4.283, "c_over_a": 1.249, "mean_u": 0.5, "least_and_most_buckling_of_a_column_A": [0.0, 0.0], "volume_per_cation_site_A3": 21.82, "by_element": {"Al": {"coordination": 4.5, "bond_A": 1.972, "bader_charge_e": 2.51}, "Sc": {"coordination": 4.8, "bond_A": 2.11, "bader_charge_e": 1.88}, "Si": {"coordination": 4.4, "bond_A": 1.858, "bader_charge_e": 3.11}, "Zn": {"coordination": 4.2, "bond_A": 2.073, "bader_charge_e": 1.09}, "N": {"coordination": 4.5, "bond_A": 2.005, "bader_charge_e": -2.27}}}, "r²SCAN": {"a_A": 3.435, "c_A": 4.29}, "PBEsol": {"a_A": 3.435, "c_A": 4.27}, "LDA": {"a_A": 3.408, "c_A": 4.23}, "gap_eV": {"r²SCAN+rVV10": 2.01, "r²SCAN": 2.03, "PBEsol": 1.62, "LDA": 1.57, "HSE06": 2.85}, "last_filled_and_first_empty_levels'_shifts_from_the_wurtzite_phase_eV": {"HSE06": [0.96, -0.39]}}, "rock salt": {"search": "PET-MAD relaxed 51 starts, of which 51 kept this phase, and r²SCAN+rVV10 refined 2.", "r²SCAN+rVV10": {"a_A": 4.218, "volume_per_cation_site_A3": 18.76, "by_element": {"Al": {"coordination": 5.8, "bond_A": 2.064, "bader_charge_e": 2.52}, "Sc": {"coordination": 5.9, "bond_A": 2.163, "bader_charge_e": 1.89}, "Zn": {"coordination": 5.8, "bond_A": 2.173, "bader_charge_e": 1.15}, "Si": {"coordination": 5.7, "bond_A": 1.962, "bader_charge_e": 3.07}, "N": {"coordination": 5.7, "bond_A": 2.089, "bader_charge_e": -2.28}}}, "r²SCAN": {"a_A": 4.224}, "PBEsol": {"a_A": 4.215}, "LDA": {"a_A": 4.179}, "gap_eV": {"r²SCAN+rVV10": 1.66, "r²SCAN": 1.69, "PBEsol": 1.22, "LDA": 1.14, "HSE06": 2.54}, "last_filled_and_first_empty_levels'_shifts_from_the_wurtzite_phase_eV": {"HSE06": [0.93, -0.73]}}, "zinc blende": {"search": "PET-MAD relaxed 51 starts, of which 51 kept this phase, and r²SCAN+rVV10 refined 2.", "r²SCAN+rVV10": {"a_A": 4.529, "volume_per_cation_site_A3": 23.22, "by_element": {"Al": {"coordination": 4.0, "bond_A": 1.909, "bader_charge_e": 2.48}, "Sc": {"coordination": 4.0, "bond_A": 2.069, "bader_charge_e": 1.86}, "Zn": {"coordination": 4.0, "bond_A": 2.037, "bader_charge_e": 1.05}, "Si": {"coordination": 4.0, "bond_A": 1.785, "bader_charge_e": 3.12}, "N": {"coordination": 3.8, "bond_A": 1.942, "bader_charge_e": -2.24}}}, "r²SCAN": {"a_A": 4.536}, "PBEsol": {"a_A": 4.53}, "LDA": {"a_A": 4.493}, "gap_eV": {"r²SCAN+rVV10": 2.58, "r²SCAN": 2.62, "PBEsol": 2.18, "LDA": 2.17, "HSE06": 3.33}, "last_filled_and_first_empty_levels'_shifts_from_the_wurtzite_phase_eV": {"HSE06": [0.29, -0.59]}}}, "r²SCAN+rVV10_structure_of_the_wurtzite_phase": {"cell_A": [[9.771, 0.0, 0.0], [0.0, 11.282, 0.0], [0.0, 0.0, 10.026]], "fractional_positions": {"Al": "0.9995 0.0082 0.0017; 0.1657 0.2425 0.0002; 0.9972 0.1613 0.2508; 0.9935 0.0075 0.5037; 0.1532 0.2541 0.5019; 0.9948 0.1709 0.7544; 0.1590 0.9267 0.2574; 0.9901 0.4932 0.5088; 0.9958 0.6722 0.7387; 0.1604 0.9214 0.7502; 0.3327 0.1699 0.2621; 0.5048 0.4091 0.2618; 0.5100 0.2491 0.5003; 0.3377 0.4953 0.0043; 0.5022 0.7482 0.9979; 0.5097 0.9196 0.2593; 0.5130 0.7489 0.5056; 0.5054 0.9115 0.7459; 0.8343 0.2433 0.9985; 0.6695 0.1620 0.2586; 0.6743 0.9980 0.5040; 0.8325 0.2498 0.5023; 0.6729 0.1647 0.7487; 0.8368 0.9216 0.2578; 0.6798 0.5014 0.5025; 0.8299 0.7515 0.5074; 0.6759 0.6691 0.7534; 0.8390 0.9228 0.7477", "Sc": "0.1579 0.4105 0.2420; 0.9946 0.4973 0.9803; 0.1580 0.7545 0.0056; 0.1578 0.7535 0.4852; 0.3333 0.9979 0.0060; 0.5030 0.2545 0.0028; 0.3368 0.9991 0.4852; 0.3315 0.1652 0.7369; 0.5061 0.4190 0.7388; 0.3402 0.6702 0.2405; 0.3278 0.4939 0.4892; 0.3294 0.6689 0.7487; 0.6695 0.9982 0.9967; 0.8302 0.4116 0.2466; 0.8345 0.7552 0.9924; 0.6711 0.6689 0.2464", "Si": "0.1606 0.4094 0.7568; 0.8331 0.4099 0.7542", "Zn": "0.9933 0.6689 0.2593; 0.6617 0.4998 0.0004", "N": "0.9979 0.0030 0.1933; 0.1650 0.2315 0.1902; 0.9940 0.1689 0.4437; 0.1434 0.4119 0.4467; 0.9998 0.0110 0.6925; 0.1465 0.2638 0.6942; 0.0004 0.1702 0.9426; 0.1782 0.4049 0.9348; 0.9947 0.5048 0.1807; 0.1648 0.7654 0.2161; 0.9818 0.6541 0.4707; 0.1484 0.9319 0.4430; 0.9978 0.4844 0.7110; 0.1545 0.7599 0.6989; 0.0000 0.6663 0.9230; 0.1545 0.9281 0.9396; 0.3377 0.0034 0.2261; 0.5021 0.2447 0.2161; 0.3292 0.1869 0.4576; 0.5181 0.4131 0.4584; 0.3345 0.9850 0.6962; 0.5160 0.2426 0.6898; 0.3264 0.1695 0.9427; 0.4896 0.4220 0.9370; 0.3440 0.4851 0.1995; 0.5050 0.7687 0.1850; 0.3486 0.6724 0.4542; 0.5214 0.9089 0.4475; 0.3020 0.4870 0.6968; 0.5155 0.7482 0.6933; 0.3376 0.6596 0.9639; 0.4987 0.9044 0.9328; 0.6696 0.0023 0.2070; 0.8326 0.2335 0.1881; 0.6722 0.1632 0.4498; 0.8334 0.4109 0.4550; 0.6713 0.0007 0.6960; 0.8340 0.2580 0.6944; 0.6768 0.1702 0.9345; 0.8247 0.3987 0.9264; 0.6535 0.4917 0.2014; 0.8370 0.7674 0.1966; 0.6718 0.6645 0.4566; 0.8371 0.9177 0.4507; 0.7005 0.5026 0.6943; 0.8330 0.7575 0.6991; 0.6579 0.6689 0.9394; 0.8486 0.9297 0.9332"}}, "run_times": ["one phase's search with PET-MAD, and its r²SCAN+rVV10 relaxations in our DFT code, 6 runs (96 atoms): 104 to 296 s each on 8 vCPUs (AMD EPYC, AMD EPYC 9755, Intel Xeon).", "one route's r²SCAN+rVV10 relaxations and elastic bands in our DFT code, with starts and steps from PET-MAD (96 atoms): 615 s on 8 vCPUs (AMD EPYC 9755).", "r²SCAN+rVV10 single points in our DFT code, with a search for lower electronic states and Bader charges (96 atoms): 781 s on 8 vCPUs (AMD EPYC 9755).", "the phases, bands and saddle relaxed again in r²SCAN, in our DFT code, with steps from PET-MAD (96 atoms): 670 s on 8 vCPUs (AMD EPYC 9755).", "r²SCAN single points in our DFT code, with a search for lower electronic states (96 atoms): 441 s on 8 vCPUs (AMD EPYC 9755).", "the phases, bands and saddle relaxed again in PBEsol, in our DFT code, with steps from PET-MAD (96 atoms): 409 s on 8 vCPUs (AMD EPYC 9755).", "PBEsol single points in our DFT code, with a search for lower electronic states (96 atoms): 133 s on 8 vCPUs (AMD EPYC 9755).", "the phases, bands and saddle relaxed again in LDA, in our DFT code, with steps from PET-MAD (96 atoms): 650 s on 8 vCPUs (AMD EPYC 9755).", "LDA single points in our DFT code, with a search for lower electronic states (96 atoms): 89 s on 8 vCPUs (AMD EPYC 9755).", "HSE06 single points in our DFT code, with a search for lower electronic states (96 atoms): 39 s on one H100."]}